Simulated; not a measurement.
{"formula": "La2S3", "space_group": "Pnma", "property": "point defect", "of": {"defect": "interstitial Li"}, "method": {"name": "HSE06 supercell at one k-point, with the atoms held where r²SCAN+rVV10 left them after a search in PBEsol, and corrected for its size", "program": "VASP 6.6.1, with our DFT code for the band gap and the permittivities, and pydefect 0.10.1 for the correction"}, "notes": ["Charges from +1 to −1 were calculated, in a supercell of 80 atoms whose images lie 11.2 Å apart. There, at one mean-value k-point, away from Γ, VASP relaxed eight defect structures with PBEsol, and then, with r²SCAN+rVV10, the best at each charge that the defect held. A relaxation stops, often at its first step in the second functional, once it is predicted to gain under 4 meV more in the first or 8 meV in the second, and that gain is counted. One that runs out of steps may have up to 50 meV left. The size correction (after Kumagai and Oba) uses a static permittivity of 18 to 20 by axis.", "Only its likeliest places were calculated, so a lower one may have been missed. Only the nearest neighbours are listed, so longer bonds may be left out.", "A shallow level's depth isn't the hybrid's own, since the model takes its mass and permittivity from the study in r²SCAN.", "The remaining notes are on the crystal's structure and ground state.", "The gap in r²SCAN+rVV10 is typically 20 to 30% too narrow, by our tests."], "caution": "Some of these results are doubtful; see the notes after them.", "values": {"host_band_gap_eV": 1.73, "stable_charges": [1, 0], "transition_levels": [{"charges": "+1/0", "above_valence_band_eV": 1.71, "below_conduction_band_eV": 0.02, "kind": "shallow donor"}]}, "structure": {"cell": {"a": 7.587, "b": 4.15, "c": 15.844}, "sites": [["La", "4c", 0.145, 0.25, 0.2045], ["La", "4c", 0.2645, 0.25, 0.9558], ["S", "4c", 0.0103, 0.25, 0.3903], ["S", "4c", 0.1462, 0.25, 0.7802], ["S", "4c", 0.3714, 0.25, 0.567]], "relaxed_in": "r²SCAN+rVV10", "starting_structure": "a measured one from the Crystallography Open Database"}, "ground_state": {"method": "r²SCAN+rVV10", "program": "our DFT code", "energy_above_hull_meV_per_atom": 0, "magnetic_order": "none"}, "notes_on_the_results": {"notes": ["VASP then ran HSE06 on two of the defect's structures and on the perfect cell, with the atoms held. Those are the states that were stable in r²SCAN or might become so, and the hybrid hasn't tested any other charge. The valence-band top is the perfect cell's highest level, moved by r²SCAN's step from its k-point to the true top, and the gap of 1.7 eV is HSE06's by our DFT code.", "As the Fermi level rises through the gap, the defect's charge goes from +1 to 0. (+1/0) is shallow: no deeper state of its electron was found, and a hydrogen-like model with a calculated band mass of 0.49 free-electron masses binds it by roughly 0.019 eV. No negative state was found to be stable in the gap.", "Counting from the valence-band top, the study from r²SCAN+rVV10's energies, in the same gap, has (+1/0) shallow, about 0.019 eV from the conduction-band bottom by a hydrogen-like model.", "At a charge of +1, it has 4 S at 2.27 to 2.33 Å.", "In HSE06 some of the charge is in a band at a charge of 0, so that state is left out.", "Much of the conduction-band bottom lies on La, whose 4f levels r²SCAN+rVV10 misplaces, so the defect's levels are less sure than usual.", "These further numbers aren't settled. A state at a charge of 0 isn't counted, since some of the charge is in a band. If it is counted, then by HSE06's own states, at +1 and 0, (+1/0) lies 0.26 eV inside the conduction band. The energy of so spread an electron depends on the cell. At its one k-point, the perfect crystal's lowest empty level lies 0.45 eV above the conduction-band bottom, and the electron gains up to 0.07 eV by exchange with itself.", "The remaining notes are on the crystal's structure and ground state.", "Learned potentials relaxed some other structures of this formula and put them higher, and DFT didn't calculate them, so one may still be lower."], "on_the_method": {"known_error": "This sort of defect wasn't checked systematically, but donors' levels deeper than 0.1 eV were 0.3 eV from measured ones on average, and anion vacancies' 0.5 eV."}}, "run_times": {"this_property": ["Our DFT code, r²SCAN single point, 2 runs (20 atoms): 29 s (24 k-points) and 52 s (80 k-points) on 4 vCPUs (AMD EPYC).", "Our DFT code, r²SCAN single point with band energies (20 atoms, 24 k-points, bands at 44 k-points): 15 s on 16 vCPUs (AMD EPYC).", "Our DFT code, r²SCAN single point with band energies (20 atoms, 24 k-points, bands at 4 k-points): 21 s on 4 vCPUs (AMD EPYC).", "Our DFT code, HSE06 single point with band energies (20 atoms, 30 k-points, bands at 1 k-point): 2.1 min on 32 vCPUs (AMD EPYC).", "Our DFT code, r²SCAN single point with band energies (20 atoms, 40 k-points, bands at 4 k-points): 22 s on 4 vCPUs (AMD EPYC).", "Our DFT code, r²SCAN DFPT Γ-point phonons, permittivity and Born charges with their ground state (20 atoms, 40 k-points, further k-points of its own for the field's response): 1.7 min on 16 vCPUs (AMD EPYC).", "pydefect, finite-size charge corrections, 9 runs: 2 to 3 s each on 4 vCPUs, summing to 21 s.", "Its runs, timed or not, include those on the perfect crystal, and the semilocal search for the defect's structures."]}}